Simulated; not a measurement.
{"formula": "CsErZnSe3", "space_group": "Cmcm", "property": "point defect", "of": {"defect": "Zn on Er's site"}, "method": {"name": "DD-RSH-CAM supercell at one k-point, with the atoms held where r²SCAN+rVV10 left them after a search in PBEsol, and corrected for its size", "program": "VASP 6.6.1, with our DFT code for the band gap and the permittivities, and pydefect 0.10.1 for the correction"}, "notes": ["Charges from +1 to −1 were calculated, in a supercell of 48 atoms whose images lie 10.0 Å apart. There, at one mean-value k-point, away from Γ, VASP relaxed ten defect structures with PBEsol, and then, with r²SCAN+rVV10, the best at each charge that the defect held. A relaxation stops, often at its first step in the second functional, once it is predicted to gain under 4 meV more in the first or 8 meV in the second, and that gain is counted. One that runs out of steps may have up to 50 meV left. The size correction (after Kumagai and Oba) uses a static permittivity of 6.7 to 12.3 by axis.", "This Zn has no valence electron left to give once the defect's charge is −1, so at +1 the further holes are on the host's atoms. Only the nearest neighbours are listed, so longer bonds may be left out.", "The remaining notes are on the crystal's structure and ground state.", "Er is calculated as trivalent, with its 4f electrons held in the core, so their moment and levels are left out. Its PAW file is pslibrary's, regenerated with an added f projector that was set by agreement with VASP.", "The gap in r²SCAN+rVV10 is usually too narrow, but the 4f levels that are left out, above all Pr's and Tb's, can really lie inside a wide gap, and make the real one narrower still."], "caution": "Some of these results are doubtful; see the notes after them.", "values": {"host_band_gap_eV": 3.64, "stable_charges": [1, -1], "further_charges_may_be_stable": true, "transition_levels": [{"charges": "+1/-1", "above_valence_band_eV": 1.0, "below_conduction_band_eV": 2.64}]}, "structure": {"cell": {"a": 4.092, "b": 15.799, "c": 10.8}, "sites": [["Cs", "4c", 0, 0.2587, 0.25], ["Er", "4a", 0, 0, 0], ["Zn", "4c", 0, 0.5407, 0.25], ["Se", "4c", 0, 0.946, 0.25], ["Se", "8f", 0, 0.3817, 0.5564]], "relaxed_in": "r²SCAN+rVV10", "starting_structure": "a measured one from the Crystallography Open Database"}, "ground_state": {"method": "r²SCAN+rVV10", "program": "our DFT code", "energy_above_hull_meV_per_atom": 0, "magnetic_order_without_4f_moments": "none"}, "notes_on_the_results": {"notes": ["VASP then ran DD-RSH-CAM on four of the defect's structures and on the perfect cell, with the atoms held. Those are the states that were stable in r²SCAN or might become so, and the hybrid hasn't tested any other charge. The valence-band top is the perfect cell's highest level, moved by r²SCAN's step from its k-point to the true top, and the gap of 3.6 eV is DD-RSH-CAM's by our DFT code. The 4f electrons of Er are held in the core, so any band edge, level or trapping that they would bring is left out. DD-RSH-CAM's share of exact exchange falls from 100% at short range to 20% at long range, which is the inverse of the crystal's electronic permittivity, and is half way between at 0.4 Å.", "As the Fermi level rises through the gap, the defect's charge goes from +1 to −1. (+1/−1) lies 1.00 eV above the valence-band top and 2.64 eV below the conduction-band bottom. It takes more than one electron at once, but there the charge 0 lies 0.07 eV higher, so near that a negative U isn't shown.", "Counting from the valence-band top, the study from r²SCAN+rVV10's energies, in HSE06's gap of 3.0 eV, has (+1/0) unsettled at 0.10 eV; (0/−1) at 0.84 eV. That puts (0/−1) 2.21 eV below HSE06's conduction-band bottom. That study's energy at a charge of 0 isn't plain r²SCAN's, whose self-interaction tends to spread a carrier. The trapped hole's energy is taken from its orbital, as calculated in the same structure without that carrier.", "At a charge of −1, it has 6 Se at 2.59 to 3.11 Å and 4 Zn at 3.27 to 3.55 Å, where Er had 6 Se at 2.84 Å and 4 Zn at 3.45 Å. At a charge of +1, it has 6 Se at 2.42 to 2.90 Å and 2 Zn at 3.14 Å, where Er had 6 Se at 2.84 Å and 4 Zn at 3.45 Å (of which 2 Zn are now 3.84 Å away), and lies 0.7 Å off the site, and 2 Se atoms have moved 0.8 Å towards the defect's site, and two Se have formed a bond of 2.42 Å.", "With self-interaction taken out, the study in r²SCAN traps a hole 0.84 eV from the valence-band top, at a charge of 0. Methods can differ by half an eV or more on such a carrier, even on one structure."], "on_the_method": {"known_error": "This sort of defect wasn't checked systematically, but donors' levels deeper than 0.1 eV were 0.4 eV from measured ones on average, and anion vacancies' 0.2 eV."}}, "run_times": {"this_property": ["Our DFT code, r²SCAN DFPT permittivity and Born charges with their ground state (12 atoms, 81 k-points, 768-point k-mesh for the field's response in a reduced basis): 7.6 min on 16 vCPUs (Intel Xeon).", "Our DFT code, RPA@r²SCAN dielectric matrix at one q-point with its ground state (12 atoms, 3 k-points, 1,456 empty bands, 150 eV screening cutoff): 38 s on 16 vCPUs (AMD EPYC).", "Our DFT code, DD-RSH-CAM single point (12 atoms, 48 k-points): 2.2 min on 16 vCPUs (AMD EPYC).", "Our DFT code, DD-RSH-CAM's screened stand-in single point with band energies (12 atoms, 48 k-points, bands at 1 k-point): 3.1 min on 16 vCPUs (Intel Xeon).", "Our DFT code, r²SCAN single point, 2 runs (12 atoms): 16 s (48 k-points) and 25 s (120 k-points) on 4 vCPUs (Intel Xeon).", "Our DFT code, r²SCAN single point with band energies (12 atoms, 48 k-points, bands at 49 k-points): 9 s on 16 vCPUs (AMD EPYC).", "Our DFT code, r²SCAN single point with band energies (12 atoms, 48 k-points, bands at 8 k-points): 17 s on 4 vCPUs (Intel Xeon).", "Our DFT code, HSE06 single point with band energies (12 atoms, 48 k-points, bands at 1 k-point): 5.4 min on 16 vCPUs (Intel Xeon).", "Our DFT code, r²SCAN single point with band energies (12 atoms, 81 k-points, bands at 4 k-points): 59 s on 4 vCPUs (Intel Xeon).", "Our DFT code, r²SCAN DFPT Γ-point phonons, permittivity and Born charges with their ground state (12 atoms, 81 k-points, 768-point k-mesh for the field's response in a reduced basis): 32 min on 16 vCPUs (Intel Xeon).", "pydefect, finite-size charge corrections, 24 runs: 2 to 4 s each on 4 vCPUs (AMD EPYC), summing to 57 s.", "Its runs, timed or not, include those on the perfect crystal, and the semilocal search for the defect's structures."]}}